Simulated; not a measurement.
{"fragment": "SiHCl", "formula": "SiHCl", "face": "Ni(111)", "about": "Part of a network of reactions for the thermal atomic layer deposition of Ni on itself. The slab was cut from the crystal at rev-vdW-DF2's lattice (a = 3.497 Å), and is 6.1 Å thick, with its lowest 50% of atoms held. It's a magnet in rev-vdW-DF2, with up to 0.7 μB on an atom, and the learned potentials that proposed its structures take no spin. In rev-vdW-DF2's tests of this slab with Cl, CO and an adatom, a finer k-mesh than the energies' moved an energy of adsorption by up to 0.01 eV (0.8%), a wider cell (where the site was the same) by 0.007 eV (0.4%), and more held layers by 0.01 eV (0.6%), where the percentages are of those energies' mean size. r²SCAN+rVV10 makes the clean slab a stronger magnet than rev-vdW-DF2 does (0.81 μB an atom against 0.65), and can stand apart on it: counted from CH₄ and H₂, it puts a C atom 0.48 eV higher, against at most 0.13 on the pure metals without spin.", "method": "Plane-wave PAW DFT. rev-vdW-DF2 made the structures and vibrations, from starts that learned potentials proposed, and r²SCAN+rVV10, optB88-vdW and RPBE are single points on those structures. optB88-vdW is close kin to rev-vdW-DF2, so their agreement shows little, and RPBE has no dispersion, so it binds large fragments too weakly. A star marks what is adsorbed. Each fragment is alone in its cell on a clean face, where a film that grows is crowded and rough. Energies are electronic, with no zero-point energy unless they say so. The slab is Ni64, with its lowest 32 atoms held, in a cell of 0.85 nm² by 22.5 Å, with a dipole correction. Its k-mesh is 2×2 shifted for structures and 3×3 shifted for energies, which are extrapolated from a Gaussian smearing of 0.2 eV. Each energy had a search for lower electronic states. rev-vdW-DF2's also tested for a magnet, and the other methods have spin only where it found one. Free molecules and solids were relaxed in rev-vdW-DF2 too, in cells and meshes of their own, and each method has one cutoff for them and the slab. Atoms count as bonded within 1.22 times the sum of their covalent radii plus 0.1 Å, and hollows of different stacking aren't told apart. Wavenumbers are with the slab held still, so by the reduced mass the stretch of a bond to one of its atoms is too low, by up to about half where that atom is much the lighter.", "search": "The learned potential PET-MAD relaxed 40 starts, which were made by docking it at random sites. It then tried 16 changes to the lowest. Another learned potential relaxed 96 more starts. DFT relaxed 4 of the proposed structures.", "known_errors": ["Against 9 binding energies of H, O and small molecules on Ru, Rh and Ir, derived from measurements, the mean absolute error was 0.33 eV (29% of the mean size) in rev-vdW-DF2, 0.49 (43%) in r²SCAN+rVV10, 0.33 (29%) in optB88-vdW and 0.29 (25%) in RPBE. In rev-vdW-DF2, all of them were too strong. RPBE's error is mostly that of NH₃ and two alkanes, which it binds too weakly or not at all. In rev-vdW-DF2, 7 differences between them of over 0.2 eV (0.61 on average) were 25% off, and 100% had the right sign. So rev-vdW-DF2 missed our pass mark (0.2 eV and 25%, with differences under 50% off and 85% right in sign). Trends between faces are barely tested. No measured case had a halogen, a precursor or a large ligand, or was on Mo or a compound.", "A random 75 early fragments were searched again, about three times as hard and from another seed. In rev-vdW-DF2 that found a state over 0.1 eV lower (3% of a mean formation energy) in 6 of them, by at most 0.8 eV. The larger ones among them had had about 50 to 65 starts on PET-MAD, where later ones have 112."], "first_starts_that_became_something_else_on_PET-MAD": {"Cl* + H* + Si*": 17, "SiCl* + H*": 12}, "formation_energy_eV": {"reaction": "SiH4(g) + HCl(g) → SiHCl* + 2 H2(g)", "rev-vdW-DF2": -2.1, "r²SCAN+rVV10": -2.19, "optB88-vdW": -2.06, "RPBE": -1.29, "range": "0.90 eV, 47% of their mean size (0.13 eV without RPBE)", "signs": "agree"}, "in_rev-vdW-DF2": {"bonded": "Si to 4 Ni; Cl to 1 Ni", "bonds_to_the_slab_Å": {"Si1–Ni(s)": [2.18, 2.18, 2.68, 2.76], "Cl3–Ni(s)": [2.43]}, "own_bonds_Å": {"Si1–H2": 1.5, "Si1–Cl3": 2.21}, "bader_charge_e": 0.29, "bader_charges_e": {"Si1": 1.55, "H2": -0.6, "Cl3": -0.65}, "work_function_eV": {"clean": 5.33, "with_it": 5.16}, "d_band_centre_of_the_bonded_atoms_when_clean_eV": -1.46, "moment_of_the_cell_μB": {"clean": 41.45, "with_it": 40.33}, "largest_move_of_a_slab_atom_Å": 0.13, "wavenumbers_cm-1": "34 59 99 203 316 373 432 705 2112", "structure_Å": "Si1 0.00 0.00 1.76; H2 0.00 0.73 3.07; Cl3 0.02 -2.06 2.55; Ni(s) 0.00 -2.23 0.13; Ni(s) -1.29 -0.06 0.00; Ni(s) 1.29 -0.06 0.00; Ni(s) 0.00 2.05 0.04"}, "doubts": ["Some of these results are doubtful; see the notes after them."], "notes_on_the_results": {"doubts": ["In DFT 3 of its 4 starts didn't stay whole, and the lowest of those became SiCl* + H*, so this minimum may be a high and short-lived one, whose energy is no guide to how strongly the face binds it."]}, "run_times": ["a search for a fragment's poses with the learned potential PET-MAD (67 atoms): 132 s on 16 vCPUs (Intel Xeon).", "relaxations with a learned potential, and not DFT (67 atoms): 13 s on one shared H100.", "rev-vdW-DF2 relaxation of a slab, 5 runs (64 to 67 atoms): 78 to 363 s each on 16 vCPUs (AMD EPYC, Intel Xeon).", "rev-vdW-DF2 single point on a slab, with a search for lower electronic states, 3 runs (64 to 67 atoms): 138 to 168 s each on 16 vCPUs (AMD EPYC, Intel Xeon).", "r²SCAN+rVV10 single point on a slab, with a search for lower electronic states, 2 runs (64 to 67 atoms): 550 to 677 s each on 16 vCPUs (AMD EPYC, Intel Xeon).", "optB88-vdW single point on a slab, with a search for lower electronic states, 2 runs (64 to 67 atoms): 126 to 158 s each on 16 vCPUs (AMD EPYC).", "RPBE single point on a slab, with a search for lower electronic states, 2 runs (64 to 67 atoms): 253 to 316 s each on 16 vCPUs (Intel Xeon).", "rev-vdW-DF2 force constants of an adsorbate by finite differences in the DFT code (67 atoms): 365 s on 16 vCPUs (AMD EPYC)."]}